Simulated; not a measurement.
{"formula": "Tl3Zn2NiF9", "space_group": "P-3m1", "property": "magnetic ordering temperature, exchange couplings and magnons", "method": {"name": "r²SCAN+U (U = 2.4 eV on Ni) fit to collinear orders' energies, with a classical Monte Carlo", "program": "The DFT code and UppASD 6.0.2", "known_error": "On oxides and fluorides with a U it was mostly too low, and came within a quarter of the measured ordering temperature for 7 of 9 in our first test but only 1 of 11 in a second, where it gave 0.1 to 2 times the measured one, and it was far too high for a ferromagnetic iodide."}, "notes": ["These values belong to the calculated collinear order, which may well not be the real one, and another order would have others.", "The couplings are from the energies of collinear orders, with the relaxed crystal held. 6 runs were made, in cells of up to 30 atoms. The k-meshes have 24 to 36 points.", "They are fitted to E = −Σ J e·e over pairs of unit vectors, so a positive J favours parallel spins. There are 3 couplings, out to 9.2 Å, which take in those of longer bonds. They have as many terms as there are energies, so nothing tests the fit.", "The model leaves out anisotropy, which can hold a collinear order against a small gain.", "The Curie–Weiss temperature is much rougher than an ordering temperature, and can have the wrong sign where couplings compete.", "A coupling's neighbours are the number of such pairs that an atom of its first site has, on average.", "With the same couplings, quantum spins S would have mean-field and Curie–Weiss temperatures (S + 1)/S times as large as these classical ones.", "With a U the couplings and magnons may still be too strong. Classical spins order too low, which can hide that in the temperature.", "The values leave out spin–orbit coupling.", "The remaining notes are on the crystal's structure and ground state.", "In our tests on five chlorides and bromides, the gap in r²SCAN with a U was up to 1.5 eV too narrow. We have tested no fluoride, whose gap may be several eV too narrow.", "r²SCAN+U can choose the wrong magnetic order, or give one to a crystal that really has none."], "caution": "Some of these results are doubtful; see the notes after them.", "structure": {"cell": {"a": 5.813, "c": 7.12}, "sites": [["Tl", "1a", 0, 0, 0], ["Tl", "2d", "1/3", "2/3", 0.334], ["Zn", "2d", "1/3", "2/3", 0.8325], ["Ni", "1b", 0, 0, 0.5], ["F", "3e", 0.5, 0, 0], ["F", "6i", 0.1659, 0.8341, 0.6655]], "relaxed_in": "r²SCAN+U (U = 2.4 eV on Ni)", "starting_structure": "a calculated one from the Alexandria database"}, "values": {"neel_temperature_K": null, "mean_field_temperature_K": null, "curie_weiss_temperature_K": -9.6, "model_keeps_the_order": false, "magnon_bandwidth_meV": null, "mean_spins_with_what_they_induce_μB": {"Ni": 2.0}, "chief_couplings": [{"pair": "Ni–Ni", "distance_Å": 5.81, "neighbours": 6, "spins": "67% opposed", "J_meV": -0.4}, {"pair": "Ni–Ni", "distance_Å": 7.12, "neighbours": 2, "spins": "opposed", "J_meV": -0.01}, {"pair": "Ni–Ni", "distance_Å": 9.19, "neighbours": 12, "spins": "33% opposed", "J_meV": 0.0}]}, "ground_state": {"method": "r²SCAN+U", "program": "dft", "energy_above_hull_meV_per_atom": 1, "magnetic_order": "antiferromagnetic"}, "notes_on_the_results": {"notes": ["All of one atom's couplings add up to: Ni +0.81 meV. In such a sum each counts as positive where it favours this order. In the model, parallel spins lie 1.6 meV per spin above this order, with the structure held.", "Cooled in UppASD, the model ends in a spiral or canted state, 0.20 meV per spin below this order. That gain is 33.0% of the cooled state's energy. In that state the Ni–Ni pairs at 5.81 Å that are parallel in this order have a mean cosine of −0.50, and the Ni–Ni pairs at 5.81 Å that are opposed in this order have a mean cosine of −0.50.", "In a classical Monte Carlo (UppASD) the cooled state orders at 1.5 K, against 4.7 K in mean field. Since that state isn't the collinear order that was calculated, neither of its temperatures is given as a value. In one direction its order has next to no stiffness, since its layers or chains are hardly coupled or since couplings cancel, and a lone layer or chain of such spins never quite orders. So the Monte Carlo's figure is only an estimate: the temperature at which the order spreads across the finite sample that was simulated, or across one of its layers. Whether and where the real crystal orders would depend on its anisotropy and on quantum fluctuations, which are left out."]}, "run_times": {"this_property": ["r²SCAN+U single point, 4 runs (30 atoms, 24 k-points, spin-polarised): 8 to 26 s each on 16 vCPUs, summing to 72 s.", "r²SCAN+U single point, 2 runs (30 atoms, 36 k-points, spin-polarised): 32 to 34 s each on 4 vCPUs (Intel Xeon).", "UppASD, classical Heisenberg Monte Carlo temperature scan with the model's ground state (2 spins and 20 couplings per cell, supercells of some thousands of spins): 71 s on 16 vCPUs (AMD EPYC).", "Together these used 43 vCPU-minutes."]}}